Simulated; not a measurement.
{"formula": "K2CrCl5·H2O", "space_group": "Pnma", "property": "electric field gradients and quadrupole couplings", "method": {"name": "r²SCAN+U (U = 1 eV on Cr)", "program": "dft", "known_error": "In our tests on 74 crystals, none a known magnet or with a U, 83 quadrupole couplings lay typically 10% from the measured ones, but small ones can be far off, and in four salts with nearly degenerate d orbitals Fe's Mössbauer splittings were mostly 1.6 to 3 times too large."}, "notes": ["The gradients are for atoms at rest. Vzz is the tensor's principal value of largest size. A coupling is the size of eQVzz/h, for the isotope's tabulated quadrupole moment Q (Stone, IAEA, INDC(NDS)-0833, 2021). A site's number counts its element's sites in the structure's order.", "The gradients are those of the magnetic state, whose order, uneven filling of the orbitals or slight distortion can give a site a gradient or an asymmetry that the structure's symmetry forbids. Where it makes a site's atoms differ, the largest is given. An NQR line leaves out the hyperfine field of that order, which would split it.", "Our tests had no ²H. Where water or a CH₃, NH₃ or NH₄ group turns, a measured coupling is an average, and can be far smaller.", "The remaining notes are on the crystal's structure and ground state.", "In our tests on five chlorides and bromides, the gap in r²SCAN with a U was up to 1.5 eV too narrow.", "r²SCAN+U can choose the wrong magnetic order, or give one to a crystal that really has none."], "caution": "Some of these results are doubtful; see the notes after them.", "structure": {"cell": {"a": 13.546, "b": 9.243, "c": 7.419}, "sites": [["K", "8d", 0.1522, 0.0016, 0.1254], ["Cr", "4c", 0.3948, 0.25, 0.1938], ["O", "4c", 0.0199, 0.25, 0.4519], ["H", "8d", 0.0371, 0.1647, 0.5235], ["Cl", "4c", 0.2521, 0.25, 0.3713], ["Cl", "4c", 0.2993, 0.25, 0.9267], ["Cl", "4c", 0.492, 0.25, 0.4599], ["Cl", "8d", 0.1001, 0.0047, 0.6937]], "relaxed_in": "r²SCAN+U (U = 1 eV on Cr)", "starting_structure": "a calculated one from the Materials Project"}, "values": {"sites": {"K": {"Vzz_1e21_V_per_m2": 0.95, "asymmetry": 0.19, "isotope": "39K", "quadrupole_coupling_size_MHz": 1.39, "highest_NQR_line_MHz": 0.699}, "Cr": {"Vzz_1e21_V_per_m2": -1.21, "asymmetry": 0.85, "isotope": "53Cr", "quadrupole_coupling_size_MHz": 4.4, "highest_NQR_line_MHz": 2.45}, "O": {"Vzz_1e21_V_per_m2": -15.0, "asymmetry": 0.55, "isotope": "17O", "quadrupole_coupling_size_MHz": 9.26, "highest_NQR_line_MHz": 2.64}, "H": {"Vzz_1e21_V_per_m2": 3.55, "asymmetry": 0.14, "isotope": "2H", "quadrupole_coupling_size_MHz": 0.245, "highest_NQR_line_MHz": 0.192}, "Cl1": {"Vzz_1e21_V_per_m2": 10.6, "asymmetry": 0.1, "Vzz_axis": "towards a neighbouring Cr", "isotope": "35Cl", "quadrupole_coupling_size_MHz": 21.0, "highest_NQR_line_MHz": 10.5}, "Cl2": {"Vzz_1e21_V_per_m2": 11.0, "asymmetry": 0.01, "Vzz_axis": "towards a neighbouring Cr", "isotope": "35Cl", "quadrupole_coupling_size_MHz": 21.8, "highest_NQR_line_MHz": 10.9}, "Cl3": {"Vzz_1e21_V_per_m2": 10.9, "asymmetry": 0.04, "Vzz_axis": "towards a neighbouring Cr", "isotope": "35Cl", "quadrupole_coupling_size_MHz": 21.6, "highest_NQR_line_MHz": 10.8}, "Cl4": {"Vzz_1e21_V_per_m2": 11.3, "asymmetry": 0.27, "Vzz_axis": "towards a neighbouring Cr", "isotope": "35Cl", "quadrupole_coupling_size_MHz": 22.3, "highest_NQR_line_MHz": 11.3}}}, "ground_state": {"method": "r²SCAN+U", "program": "dft", "energy_above_hull_meV_per_atom": 0, "magnetic_order": "antiferromagnetic"}, "notes_on_the_results": {"notes": ["By Löwdin's projections, Cl2's p orbital along the axis of Vzz holds 1.74 electrons, and the two across it 1.94 each on average; Cl3's p orbital along the axis of Vzz holds 1.74 electrons, and the two across it 1.94 each on average; Cl4's p orbital along the axis of Vzz holds 1.72 electrons, and the two across it 1.93 each on average. These counts move charge from anions to cations, so they compare only between sites with like neighbours, and to about 0.03 electron. In our tests such counts followed large changes of a gradient, but not always those of about 10%.", "Where the asymmetry is near 1, Vzz's sign and axis say little."]}, "run_times": {"this_property": ["r²SCAN+U single point with electric field gradients (44 atoms, 48 k-points, spin-polarised): 1.9 min on 16 vCPUs (AMD EPYC).", "r²SCAN+U single point (44 atoms, 48 k-points, spin-polarised): 2.4 min on 16 vCPUs (AMD EPYC).", "Together these used 68 vCPU-minutes."]}}